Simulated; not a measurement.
{"formula": "Ba3Hf2Se7", "space_group": "I4/mmm", "property": "Seebeck coefficient against doping and temperature", "of": {"carriers": "holes"}, "method": {"name": "Boltzmann equation at a constant relaxation time, on HSE06's bands with spin–orbit coupling, as our own script fitted them to its levels and r²SCAN's", "program": "The DFT code and BoltzTraP2 26.3.1", "known_error": "In our tests on 16 doped crystals with gaps under 1 eV in r²SCAN, it missed 66 measured coefficients by 20 μV/K in the median, and nine in ten by under 70. Our checks add no k-points between the lines that a note describes, so a value can occasionally be off by several times what they show, above all where many bands cross near an edge, as in a supercell."}, "notes": ["Each mass is that of one parabolic band with as many holes and the same conductivity or Seebeck coefficient. Those are of the holes alone, and count the undoped crystal's own among them.", "The values without an axis are for grains of all orientations side by side.", "While one sign of carrier conducts, the coefficient depends on how the relaxation time changes with energy, and not on its length. The second set of values has scattering in proportion to the density of states, which in doped crystals missed measurements by more, nearly always falling short, and sometimes had the wrong sign.", "Doping only moves the Fermi level in the static crystal's bands, which is crude at 10²¹ per cm³. Phonon drag and polarons are left out, and whether the crystal can be so doped or so heated isn't calculated."], "caution": "Some of these results are doubtful; see the notes after them.", "values": {"net_doping_per_cm3": [1e+18, 1e+19, 1e+20, 1e+21], "seebeck_coefficient_microvolt_per_K": {"300 K": [502, 306, 128, 91], "600 K": [639, 443, 259, 142], "900 K": [226, 522, 339, 175]}, "seebeck_coefficient_with_scattering_by_density_of_states_microvolt_per_K": {"300 K": [448, 251, 64, 26], "600 K": [545, 349, 160, 73], "900 K": [-394, 381, 239, 113]}, "seebeck_coefficient_by_axis_microvolt_per_K": {"a": {"300 K": [517, 321, 150, 101], "600 K": [670, 474, 289, 156], "900 K": [138, 544, 362, 188]}, "c": {"300 K": [485, 288, 99, 50], "600 K": [583, 385, 196, 81], "900 K": [647, 457, 265, 110]}}, "conductivity_over_relaxation_time_1e18_per_ohm_m_s": {"300 K": [0.034, 0.34, 2.7, 13], "600 K": [0.021, 0.2, 1.9, 13], "900 K": [0.027, 0.16, 1.6, 14]}, "conductivity_over_relaxation_time_by_axis_1e18_per_ohm_m_s": {"a": {"300 K": [0.027, 0.27, 2.3, 15], "600 K": [0.02, 0.2, 1.9, 16], "900 K": [0.033, 0.18, 1.8, 17]}, "c": {"300 K": [0.048, 0.47, 3.5, 7.6], "600 K": [0.022, 0.21, 1.8, 7.5], "900 K": [0.014, 0.12, 1.1, 6.7]}}, "undoped_seebeck_coefficient_microvolt_per_K": {"600 K": -603, "900 K": -440}, "undoped_seebeck_coefficient_with_scattering_by_density_of_states_microvolt_per_K": {"600 K": -803, "900 K": -566}, "undoped_seebeck_coefficient_by_axis_microvolt_per_K": {"a": {"600 K": -698, "900 K": -483}, "c": {"600 K": 1001, "900 K": 748}}, "undoped_conductivity_over_relaxation_time_1e18_per_ohm_m_s": {"600 K": 0.00093, "900 K": 0.037}, "undoped_conductivity_over_relaxation_time_by_axis_1e18_per_ohm_m_s": {"a": {"600 K": 0.0013, "900 K": 0.053}, "c": {"600 K": 0.00016, "900 K": 0.0039}}, "undoped_carriers_of_each_sign_per_cm3": {"600 K": 7100000000000000.0, "900 K": 3.1e+17}, "fermi_level_below_the_valence_band_top_eV": {"300 K": [-0.09, -0.03, 0.04, 0.17], "600 K": [-0.26, -0.14, -0.01, 0.15], "900 K": [-0.45, -0.28, -0.09, 0.12]}, "conductivity_mass_in_electron_masses": {"300 K": [0.82, 0.84, 1.0, 2.2], "600 K": [1.4, 1.4, 1.5, 2.1], "900 K": [1.7, 1.7, 1.8, 2.1]}, "seebeck_mass_in_electron_masses": {"300 K": [1.1, 1.1, 1.1, 3.2], "600 K": [1.6, 1.6, 1.7, 2.8], "900 K": [2.1, 2.1, 2.1, 2.6]}, "highest_power_factor_over_relaxation_time_1e10_W_per_m_K2_s": {"300 K": 10, "600 K": 27, "900 K": 42}, "doping_at_that_power_factor_per_cm3": {"300 K": 1e+21, "600 K": 1e+21, "900 K": 1e+21}, "seebeck_coefficient_at_that_power_factor_microvolt_per_K": {"300 K": 91, "600 K": 142, "900 K": 175}, "with_a_coefficient_of_at_least_100_microvolt_per_K": {"highest_power_factor_over_relaxation_time_1e10_W_per_m_K2_s": {"300 K": 4.7}, "doping_at_that_power_factor_per_cm3": {"300 K": 5e+19}, "seebeck_coefficient_at_that_power_factor_microvolt_per_K": {"300 K": 170}}, "gap_of_these_bands_eV": 0.94}, "structure": {"cell": {"a": 5.172, "c": 26.568}, "sites": [["Ba", "2a", 0, 0, 0], ["Ba", "4e", 0, 0, 0.1804], ["Hf", "4e", 0, 0, 0.3991], ["Se", "2b", 0, 0, 0.5], ["Se", "4e", 0, 0, 0.3008], ["Se", "8g", 0, 0.5, 0.0958]], "relaxed_in": "r²SCAN+rVV10", "starting_structure": "a calculated one from the Alexandria database"}, "ground_state": {"method": "r²SCAN+rVV10", "program": "dft", "energy_above_hull_meV_per_atom": 50, "magnetic_order": "none"}, "notes_on_the_results": {"notes": ["The bands are r²SCAN's, corrected by a fit to HSE06's own levels at 36 k-points. Near the edges the fit misses a point that is left out of it by about 3 meV, on average.", "The bands have a gap of 0.94 eV, against a gap of 0.61 eV in r²SCAN with spin–orbit coupling.", "The sums count the calculated bands' states within 1.2 eV of the band edges, with BoltzTraP2's limit on the Fermi function's argument (fd._FD_XMAX) set to 60. For the second set, our script finds the mean squared velocity at each energy in bins of 0.005 meV, on up to eight randomly shifted k-meshes.", "BoltzTraP2 interpolated the bands from 419 k-points that symmetry leaves distinct, and misses further points near the edges by about 1 meV. The crystal's lattice planes lie up to 13.3 Å apart, so each k-point near a band edge was put on a line of 16 across the zone, at right angles to those planes. As a check, the sums were repeated with lines of half as many, and with a Fourier series that is smoother from one line to the next, each time with other random shifts. That changes the given tables of Seebeck coefficients and conductivities by 2% or less, with a coefficient's size taken as at least 86 μV/K and at most 500.", "The undoped crystal's own electrons and holes change the coefficient by 10 μV/K or more up to 10¹⁸ per cm³ at 900 K, and the second set's often at heavier doping and lower temperature too. Those values hang on the gap, and on giving electrons and holes the same relaxation time.", "The undoped values hang on the gap, and the coefficient above all on the assumption that electrons and holes have the same relaxation time. At 600 K they hold only for a perfect crystal, since a real one's defects can outnumber so few carriers. At 300 K so few carriers cross the gap that they aren't given.", "The highest power factor is sought among the dopings of 10¹⁷ to 10²¹ per cm³ that give the coefficient the carriers' own sign, and leave the Fermi level within 0.5 eV of the gap. At 300, 600 and 900 K it is still rising at one of those limits. At 300 K its coefficient is under 100 μV/K in size, so the carriers' own conduction of heat would leave a poor thermoelectric.", "The remaining notes are on the crystal's structure and ground state.", "At its size, the gap in r²SCAN+rVV10 is typically 20 to 40% too narrow, by our tests, and can be under half the real one."]}, "run_times": {"this_property": ["r²SCAN single point, 2 runs (12 atoms): 10 s (25 k-points) and 15 s (100 k-points) on 4 vCPUs (AMD EPYC).", "r²SCAN single point with band energies (12 atoms, 72 k-points, bands at 57 k-points): 12 s on 16 vCPUs (AMD EPYC).", "r²SCAN single point with band energies (12 atoms, 72 k-points, bands at 20 k-points): 22 s on 4 vCPUs (AMD EPYC).", "r²SCAN+SOC single point with band energies, 6 runs (12 atoms, 64 k-points): from 22 s (bands at 6 k-points) to 76 s (bands at 43 k-points) on 16 vCPUs, summing to 4.1 min.", "Gaussian-process model of a hybrid's correction to the bands, 3 runs: 1 to 2 s each on 4 vCPUs (AMD EPYC), summing to 5 s.", "HSE06+SOC single point with band energies, 5 runs (12 atoms, 25 k-points, bands at 6 k-points, light settings): 1.8 to 3.9 min each on 32 vCPUs (Intel Xeon), summing to 14 min.", "r²SCAN+SOC single point with band energies, 4 runs (12 atoms, 64 k-points): from 1.9 min (bands at 70 k-points) to 2.3 min (bands at 69 k-points) on 16 vCPUs (Intel Xeon), summing to 8.2 min.", "BoltzTraP2, band interpolation and Boltzmann transport, 3 runs (12 atoms, 10 bands): from 12 s (250 irreducible k-points) to 17 s (419 irreducible k-points) on 4 vCPUs (Intel Xeon), summing to 45 s.", "Together these used 11 vCPU-hours."]}}